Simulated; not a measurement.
{"formula": "Sr2Rh4ZnGa3", "space_group": "P-4m2", "property": "Bader charges", "method": {"name": "r²SCAN, with Bader's analysis of the density", "program": "our DFT code", "known_error": "In our tests on over 100 crystals, our DFT code's and VASP's mean charges of an element differed by 0.01 e in the median, and by about 0.3 e at most, in perchlorates, where our DFT code's match a calculation with all the electrons."}, "notes": ["Sites are numbered by element in the order of the structure's list, and are given only where an element's atoms differ by 0.05 e or more.", "A Bader charge is not an oxidation state: in a salt it's usually smaller, and in an alloy it also counts how the atoms share the space.", "Our own script averages the atoms' charges, and gives any maximum of the density on a bond between two like atoms of a non-metal or metalloid to those atoms.", "Electrons between the atoms, as in an electride, count as an atom's unless the density has a maximum there."], "structure": {"cell": {"a": 4.353, "c": 9.97}, "sites": [["Sr", "2g", 0, 0.5, 0.2429], ["Rh", "1a", 0, 0, 0], ["Rh", "1b", 0.5, 0.5, 0], ["Rh", "2g", 0, 0.5, 0.6238], ["Zn", "1c", 0.5, 0.5, 0.5], ["Ga", "1d", 0, 0, 0.5], ["Ga", "2g", 0, 0.5, 0.8786]], "relaxed_in": "r²SCAN", "starting_structure": "a calculated one from the Alexandria database"}, "values": {"mean_charges_e": {"Sr": 1.4, "Rh": -0.92, "Zn": 0.19, "Ga": 0.23}, "charges_of_unlike_sites_e": {"Rh1": -0.8, "Rh2": -0.79, "Rh3": -1.04}, "mean_basin_volumes_Å3": {"Sr": 17.7, "Rh": 22.6, "Zn": 15.1, "Ga": 16.0}}, "ground_state": {"method": "r²SCAN", "program": "our DFT code", "energy_above_hull_meV_per_atom": 20, "magnetic_order": "none"}, "run_times": {"this_property": ["Our DFT code, r²SCAN single point with Bader charges (10 atoms, 486 k-points): 47 s on 4 vCPUs (AMD EPYC)."]}}